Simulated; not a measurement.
{"series": "Core levels after adsorption of TiCl4 on the bare (100) faces of cubic nitrides and carbides", "what_changes": "the compound", "about": "These values are gathered from the members' own records, and the series may have further members that aren't given here. A pair of members is compared in the methods that have both. The methods disagree on it if two put it in opposite orders, each by more than any stated margin, and it's otherwise too close to tell if one is within that margin. Signs are counted likewise. A percentage is null where the mean size is within the margin. Agreement between methods doesn't show that they're right.", "quantities": [{"quantity": "Ti 2p3/2 binding energy from the Fermi level, in eV", "methods_and_checks": ["Plane-wave PAW DFT in VASP 6.6.1, as the difference of total energies with and without a core hole, corrected on a surface for the hole's periodic images. Each functional takes the same structure, which r²SCAN+rVV10 in our DFT code relaxed, mostly from a learned potential's proposal. Each element's binding energies are tied to one measured line, so the functionals' agreement on their size shows little, and it's their changes between members that test them. The runs have a frozen core, and on our test molecules r²SCAN's 2p shifts of Al, Si, P and S were on average 6 to 7% larger than all-electron PySCF's, by up to 0.6 eV, and some metals' were off by as large a share or more. A small shift whose initial- and final-state parts nearly cancel can be off by a larger one. A member with unlike atoms of an element gives the sort that its note names. Unless the quantity names an element, that atom can be of another element from one member to the next, as the one that binds comes first. Outside metals each face has its own zero, its vacuum level, so a change of binding energy between faces includes that of their potentials, and spectra wouldn't show it as it stands. Members can differ in their site and coverage, and their own records have the known errors."], "members": [{"member": "bare TiN(100)", "note": "2p3/2 of Ti in TiCl4, bonded to 4 Cl, and to N of the surface; its own record has a doubt; its sort is unchecked against measurements. The runs have no spin, and for such a Ti cases with and without spin compare poorly.", "RPBE": 454.83}, {"member": "bare cubic TaN(100), distorted", "note": "2p3/2 of Ti in TiCl4, bonded to 4 Cl, and to N and 2 Ta of the surface; its own record has a doubt; its sort is unchecked against measurements. Here the slab is probably too thin or too distorted, so Ta's lines may be off by 0.8 eV, which can be most of a shift, and others are less sure. The runs have no spin, and for such a Ti cases with and without spin compare poorly.", "RPBE": 454.49, "PBEsol": 454.51}]}, {"quantity": "shift from free TiCl4's Ti bonded to 4 Cl, in eV", "methods_and_checks": ["Plane-wave PAW DFT in VASP 6.6.1, as the difference of total energies with and without a core hole, corrected on a surface for the hole's periodic images. Each functional takes the same structure, which r²SCAN+rVV10 in our DFT code relaxed, mostly from a learned potential's proposal. Each element's binding energies are tied to one measured line, so the functionals' agreement on their size shows little, and it's their changes between members that test them. The runs have a frozen core, and on our test molecules r²SCAN's 2p shifts of Al, Si, P and S were on average 6 to 7% larger than all-electron PySCF's, by up to 0.6 eV, and some metals' were off by as large a share or more. A small shift whose initial- and final-state parts nearly cancel can be off by a larger one. A member with unlike atoms of an element gives the sort that its note names. Unless the quantity names an element, that atom can be of another element from one member to the next, as the one that binds comes first. Outside metals each face has its own zero, its vacuum level, so a change of binding energy between faces includes that of their potentials, and spectra wouldn't show it as it stands. Members can differ in their site and coverage, and their own records have the known errors."], "members": [{"member": "bare TiN(100)", "note": "2p3/2 of Ti in TiCl4, bonded to 4 Cl, and to N of the surface; counted from free TiCl4's Ti bonded to 4 Cl; its own record has a doubt; its sort is unchecked against measurements. The runs have no spin, and for such a Ti cases with and without spin compare poorly.", "RPBE": -7.14, "PBEsol": -6.81}, {"member": "bare cubic TaN(100), distorted", "note": "2p3/2 of Ti in TiCl4, bonded to 4 Cl, and to N and 2 Ta of the surface; counted from free TiCl4's Ti bonded to 4 Cl; its own record has a doubt; its sort is unchecked against measurements. Here the slab is probably too thin or too distorted, so Ta's lines may be off by 0.8 eV, which can be most of a shift, and others are less sure. The runs have no spin, and for such a Ti cases with and without spin compare poorly.", "RPBE": -6.93, "PBEsol": -6.56}]}, {"quantity": "Cl 2p3/2 binding energy from the Fermi level, in eV", "methods_and_checks": ["Plane-wave PAW DFT in VASP 6.6.1, as the difference of total energies with and without a core hole, corrected on a surface for the hole's periodic images. Each functional takes the same structure, which r²SCAN+rVV10 in our DFT code relaxed, mostly from a learned potential's proposal. Each element's binding energies are tied to one measured line, so the functionals' agreement on their size shows little, and it's their changes between members that test them. The runs have a frozen core, and on our test molecules r²SCAN's 2p shifts of Al, Si, P and S were on average 6 to 7% larger than all-electron PySCF's, by up to 0.6 eV, and some metals' were off by as large a share or more. A small shift whose initial- and final-state parts nearly cancel can be off by a larger one. A member with unlike atoms of an element gives the sort that its note names. Unless the quantity names an element, that atom can be of another element from one member to the next, as the one that binds comes first. Outside metals each face has its own zero, its vacuum level, so a change of binding energy between faces includes that of their potentials, and spectra wouldn't show it as it stands. Members can differ in their site and coverage, and their own records have the known errors."], "members": [{"member": "bare TiN(100)", "note": "2p3/2 of Cl in TiCl4, bonded to Ti, and to Ti of the surface; its sort is unchecked against measurements", "r²SCAN": 199.18, "RPBE": 199.13, "PBEsol": 199.13}, {"member": "bare cubic TaN(100), distorted", "note": "2p3/2 of Cl in TiCl4, bonded to Ti, and to Ta of the surface; its own record has a doubt; its sort is unchecked against measurements. Here the slab is probably too thin or too distorted, so Ta's lines may be off by 0.8 eV, which can be most of a shift, and others are less sure.", "r²SCAN": 199.44, "RPBE": 199.42, "PBEsol": 199.41}], "agreement": {"margin": 0.1, "all methods": {"on_each_member's_sign": {"agree": 2, "disagree": 0}, "on_each_pair's_order": {"agree": 1, "disagree": 0}}, "RPBE against r²SCAN": {"on_each_member's_sign": {"agree": 2, "disagree": 0}, "on_each_pair's_order": {"agree": 1, "disagree": 0}, "mean_difference": -0.035, "mean_absolute_difference_as_percent_of_the_mean_size": 0.0, "mean_absolute_difference_in_changes_between_members_as_percent_of_their_mean_size": 11.5}, "PBEsol against r²SCAN": {"on_each_member's_sign": {"agree": 2, "disagree": 0}, "on_each_pair's_order": {"agree": 1, "disagree": 0}, "mean_difference": -0.04, "mean_absolute_difference_as_percent_of_the_mean_size": 0.0, "mean_absolute_difference_in_changes_between_members_as_percent_of_their_mean_size": 7.7}}}, {"quantity": "shift from free TiCl4's Cl bonded to Ti, in eV", "methods_and_checks": ["Plane-wave PAW DFT in VASP 6.6.1, as the difference of total energies with and without a core hole, corrected on a surface for the hole's periodic images. Each functional takes the same structure, which r²SCAN+rVV10 in our DFT code relaxed, mostly from a learned potential's proposal. Each element's binding energies are tied to one measured line, so the functionals' agreement on their size shows little, and it's their changes between members that test them. The runs have a frozen core, and on our test molecules r²SCAN's 2p shifts of Al, Si, P and S were on average 6 to 7% larger than all-electron PySCF's, by up to 0.6 eV, and some metals' were off by as large a share or more. A small shift whose initial- and final-state parts nearly cancel can be off by a larger one. A member with unlike atoms of an element gives the sort that its note names. Unless the quantity names an element, that atom can be of another element from one member to the next, as the one that binds comes first. Outside metals each face has its own zero, its vacuum level, so a change of binding energy between faces includes that of their potentials, and spectra wouldn't show it as it stands. Members can differ in their site and coverage, and their own records have the known errors."], "members": [{"member": "bare TiN(100)", "note": "2p3/2 of Cl in TiCl4, bonded to Ti, and to Ti of the surface; counted from free TiCl4's Cl bonded to Ti; its sort is unchecked against measurements", "r²SCAN": -4.13, "RPBE": -4.16, "PBEsol": -4.0}, {"member": "bare cubic TaN(100), distorted", "note": "2p3/2 of Cl in TiCl4, bonded to Ti, and to Ta of the surface; counted from free TiCl4's Cl bonded to Ti; its own record has a doubt; its sort is unchecked against measurements. Here the slab is probably too thin or too distorted, so Ta's lines may be off by 0.8 eV, which can be most of a shift, and others are less sure.", "r²SCAN": -3.31, "RPBE": -3.31, "PBEsol": -3.13}], "agreement": {"margin": 0.1, "all methods": {"on_each_member's_sign": {"agree": 2, "disagree": 0}, "on_each_pair's_order": {"agree": 1, "disagree": 0}}, "RPBE against r²SCAN": {"on_each_member's_sign": {"agree": 2, "disagree": 0}, "on_each_pair's_order": {"agree": 1, "disagree": 0}, "mean_difference": -0.015, "mean_absolute_difference_as_percent_of_the_mean_size": 0.4, "mean_absolute_difference_in_changes_between_members_as_percent_of_their_mean_size": 3.7}, "PBEsol against r²SCAN": {"on_each_member's_sign": {"agree": 2, "disagree": 0}, "on_each_pair's_order": {"agree": 1, "disagree": 0}, "mean_difference": 0.155, "mean_absolute_difference_as_percent_of_the_mean_size": 4.2, "mean_absolute_difference_in_changes_between_members_as_percent_of_their_mean_size": 6.1}}}, {"quantity": "shift from the substrate's own line, of a surface atom that the species has changed, in eV", "methods_and_checks": ["Plane-wave PAW DFT in VASP 6.6.1, as the difference of total energies with and without a core hole, corrected on a surface for the hole's periodic images. Each functional takes the same structure, which r²SCAN+rVV10 in our DFT code relaxed, mostly from a learned potential's proposal. Each element's binding energies are tied to one measured line, so the functionals' agreement on their size shows little, and it's their changes between members that test them. The runs have a frozen core, and on our test molecules r²SCAN's 2p shifts of Al, Si, P and S were on average 6 to 7% larger than all-electron PySCF's, by up to 0.6 eV, and some metals' were off by as large a share or more. A small shift whose initial- and final-state parts nearly cancel can be off by a larger one. A member with unlike atoms of an element gives the sort that its note names. Unless the quantity names an element, that atom can be of another element from one member to the next, as the one that binds comes first. Outside metals each face has its own zero, its vacuum level, so a change of binding energy between faces includes that of their potentials, and spectra wouldn't show it as it stands. Members can differ in their site and coverage, and their own records have the known errors."], "members": [{"member": "bare TiN(100)", "note": "2p3/2 of surface Ti bonded to 5 N, and to Cl of the species; its sort is unchecked against measurements", "r²SCAN": 0.16, "RPBE": 0.13, "PBEsol": 0.12}, {"member": "bare cubic TaN(100), distorted", "note": "4f7/2 of surface Ta bonded to 5 N, and to Cl and Ti of the species; its own record has a doubt; its sort is unchecked against measurements. Here the slab is probably too thin or too distorted, so Ta's lines may be off by 0.8 eV, which can be most of a shift, and others are less sure.", "r²SCAN": -0.15, "RPBE": -0.16, "PBEsol": -0.16}], "agreement": {"margin": 0.1, "all methods": {"on_each_member's_sign": {"agree": 2, "disagree": 0}, "on_each_pair's_order": {"agree": 1, "disagree": 0}}, "RPBE against r²SCAN": {"on_each_member's_sign": {"agree": 2, "disagree": 0}, "on_each_pair's_order": {"agree": 1, "disagree": 0}, "mean_difference": -0.02, "mean_absolute_difference_as_percent_of_the_mean_size": 12.9, "mean_absolute_difference_in_changes_between_members_as_percent_of_their_mean_size": 6.5}, "PBEsol against r²SCAN": {"on_each_member's_sign": {"agree": 2, "disagree": 0}, "on_each_pair's_order": {"agree": 1, "disagree": 0}, "mean_difference": -0.025, "mean_absolute_difference_as_percent_of_the_mean_size": 16.1, "mean_absolute_difference_in_changes_between_members_as_percent_of_their_mean_size": 9.7}}}]}